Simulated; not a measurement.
{"formula": "ThBi", "space_group": "Pm-3m", "property": "surface energy and work function", "of": {"face": "(1 1 0)", "termination": "ThBi, with ThBi at 2.78 Å beneath it as cut"}, "method": {"name": "r²SCAN+rVV10 on a slab", "program": "dft"}, "notes": ["The cut breaks 18.3 Th–Bi (3.41 Å) and 9.1 Th–Th (3.93 Å) bonds per nm², for the two new faces together.", "The slab is bare and stoichiometric. A learned potential (PET-OMat) chose its cut and starting positions, from which r²SCAN+rVV10 relaxed it.", "The values leave out spin–orbit coupling.", "The remaining notes are on the crystal's structure and ground state.", "A real form can lie above another if it is made at high pressure or temperature. DFT can also misrank two forms, as r²SCAN puts rutile above anatase, and hcp Co above bcc.", "r²SCAN+rVV10 can give a metal moments that are too large, or that the real one lacks, and can choose the wrong order."], "caution": "Some of these results are doubtful; see the notes after them.", "structure": {"cell": {"a": 3.933}, "sites": [["Th", "1a", 0, 0, 0], ["Bi", "1b", 0.5, 0.5, 0.5]], "relaxed_in": "r²SCAN+rVV10", "starting_structure": "a calculated one from the Materials Project", "slab": {"atoms": 12, "thickness_A": 16.7, "surface_cell": {"a": 3.93, "b": 5.56, "gamma": 90.0}}}, "values": {"surface_energy_J_per_m2": null, "work_function_eV": null}, "ground_state": {"method": "r²SCAN+rVV10", "program": "dft", "energy_above_hull_meV_per_atom": 77, "magnetic_order": "ferromagnetic", "kind_of_order_is_decided_in_this_method": false}, "notes_on_the_results": {"notes": ["Those differ slightly, which adds to the error of any difference between the runs, and can by itself fail a check.", "The slab, or the cell that it's set against, may not have kept the crystal's state of spins and orbitals. So its figures are unreliable, and none is given as a value.", "The remaining notes are on the crystal's structure and ground state.", "Another structure of this formula, one built by analogy with a form of CeBi, in space group Fm-3m, lies 60 meV per atom below the crystal.", "The magnetic order is undecided, since the lowest states are too close to rank with confidence."], "on_the_method": {"known_error": "None applies, since it gives no value."}}, "run_times": {"this_property": ["The learned potential PET-OMat, first guess at the structure, which DFT may not use (2 atoms): 9 s on 4 vCPUs (AMD EPYC).", "The learned potential PET-OMat, screening and relaxations of candidate slabs, 3 runs (at most 96 atoms): from 17 s (1 face) to 30 s (8 faces) on 16 vCPUs, summing to 72 s.", "r²SCAN+rVV10 relaxation in a fixed cell, with its SCF unconverged (12 atoms, 70 k-points, spin-polarised, cell with vacuum): 11 min on 4 vCPUs (AMD EPYC 9R45).", "r²SCAN+rVV10 relaxation in a fixed cell, with its SCF unconverged (16 atoms, 50 k-points, spin-polarised, cell with vacuum, 4 steps): 22 min on 16 vCPUs (Intel Xeon).", "r²SCAN+rVV10 relaxation in a fixed cell, 3 runs (spin-polarised, cell with vacuum): from 17 min (12 atoms, 70 k-points, 5 steps) to 56 min (28 atoms, 28 k-points, 7 steps) on 16 vCPUs, summing to 1.7 h.", "r²SCAN+rVV10 relaxation in a fixed cell (16 atoms, 50 k-points, spin-polarised, cell with vacuum, 3 steps): 14 min on 32 vCPUs (Intel Xeon).", "r²SCAN+rVV10 single point (12 atoms, 140 k-points, spin-polarised, cell with vacuum): 5 s on one H100 GPU.", "r²SCAN+rVV10 single point (2 atoms, 3,360 k-points, spin-polarised): 46 s on 4 vCPUs (AMD EPYC 9R45).", "r²SCAN+rVV10 single point, 7 runs (spin-polarised): from 15 s (4 atoms, 1,700 k-points) to 10 min (28 atoms, 60 k-points, cell with vacuum) on 16 vCPUs (Intel Xeon), summing to 24 min.", "r²SCAN+rVV10 relaxation in a fixed cell, 3 runs (spin-polarised, cell with vacuum): from 77 s (16 atoms, 49 k-points, 4 steps) to 9.8 min (28 atoms, 28 k-points, 5 steps) on 16 vCPUs (Intel Xeon), summing to 20 min.", "Together these used 54 vCPU-hours and 5 s of an H100.", "These runs were for 5 cuts of its faces together."]}}